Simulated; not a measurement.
{"title": "On bare CoO(100), SO₂Cl₂ hands one Cl to one Co atom, while the rest of it bonds to an O atom", "sort": "barrier of a ligand's transfer to an oxide", "process": "A model of a step in thermal atomic layer etching. Materials and reagents are varied systematically, so this pair needn't be a known or workable etch.", "equation": "O* + SO₂Cl₂ → O–SO₂Cl* + Cl*", "notation": "A star marks what is bound to the surface. Each gas is the one written molecule, though some would condense or form dimers, as those of Al and Ga do strongly.", "surface": "bare CoO(100). The reacting atom is one of the top Co atoms, chosen for its low coordination. It starts with 5 O as neighbours. Only paths that hand the ligand to that atom were searched.", "series": [{"series": "On oxides, SO₂Cl₂ hands one Cl to a metal atom, while the rest of it bonds to an O atom", "what_changes": "the surface", "here": "bare CoO(100)"}, {"series": "On the (100) face of a rock-salt oxide, SO₂Cl₂ hands one Cl to a metal atom, while the rest of it bonds to an O atom", "what_changes": "the compound", "here": "CoO"}, {"series": "On bare CoO(100), a reagent hands one Cl to one Co atom, while the rest of it bonds to an O atom", "what_changes": "the reagent", "here": "SO₂Cl₂"}], "method": {"slab": "The slab was cut from the crystal, at r²SCAN+rVV10's lattice, as a stoichiometric and nonpolar one whose ending the learned potential PET-MAD chose. Both its sides were relaxed in r²SCAN+rVV10 before its lowest atoms were held. Its ions start in high spin, in an antiferromagnetic order. The searches for lower electronic states keep that order, and no Hubbard U is used. For this record DFT relaxed all but the 32 held atoms of the slab's 128 (Co₆₄O₆₄), in a periodic cell of 11.94 by 12.27 Å at 76° (1.42 nm²) that is 22.5 Å high.", "dft": "Plane-wave PAW DFT, with a cutoff of 540 eV (around which the plane waves fade out), the Γ point alone, Gaussian smearing of 0.02 eV and a dipole correction. Each gas is one molecule in a box, at the same cutoff. Structures were converged on r²SCAN+rVV10's own forces, to 0.03 eV/Å unless a doubt says otherwise, by our optimiser, in which a learned potential only chooses the next point. Each energy is then a single point with a search for lower electronic states, magnetic ones included. The values in HSE06-D3(BJ), rev-vdW-DF2 and RPBE are such single points on r²SCAN+rVV10's structures, and not those methods' own minima or saddles. RPBE has no dispersion term, so can put a state that dispersion binds, as it does a large adsorbed molecule, far too high.", "search": "Paths were searched with the potential PET-MAD (PET-MAD-S 1.6, learned from r²SCAN without spin), with D3(BJ) added. From 16 choices of reacting atoms it relaxed 240 poses with the bonds half made, tried to climb from 7 of them to saddles, and drove the bonds from 78 other starts, and found 0 paths. The choices were of these sorts: S goes to a bridging O of the same Co atom; S goes to a bridging O that isn't bonded to that Co atom. A path, or another reaction altogether, may exist. That potential was shown Mg in place of Co, and Zn for the reacting atom.", "zero_point_terms": "They are harmonic, from the vibrations of 15 atoms at and around the reacting bonds, with all the others held."}, "known_errors": ["This sort of step hasn't been checked against measurements on surfaces.", "A search with twice the effort and another seed led DFT to a highest saddle or a product over 0.1 eV lower in 8 of 28 repeated cases (by up to 1.19 eV), and to another sort of outcome in 3. On bare oxides alone, it found a lower one in 4 of 7. A finer k-mesh changed 14 cases' energies by 0.003 eV on average (0.4% of their mean size), and by at most 0.01.", "Molecules and crystals passed our check of the changes between like cases, against measured or tabulated enthalpies, which include the vibrations that these energies lack. r²SCAN+rVV10's mean errors, with their shares of the enthalpies' mean size, were 0.17 eV (5%) for 19 sublimations of halides, 0.10 eV (9%) for 13 gaseous dimers and adducts, 0.31 eV (33%) for 9 gas reactions that each exchange two to four F for Cl (half of it from InF₃ alone) and 0.33 eV (35%) for 4 reactions that form gaseous acetylacetonates. In the first two groups its values mostly lie above the enthalpies. On r²SCAN+rVV10's structures the four shares were 4, 8, 50 and 52% in HSE06-D3(BJ); 11, 10, 39 and 46% in rev-vdW-DF2; 43, 42, 41 and 53% in RPBE; 4, 5, 35 and 24% in ωB97M-V.", "Energies are electronic ones, extrapolated to no smearing, with no zero-point, thermal or entropy terms and no spin–orbit coupling. They hold for this slab and coverage, and the slab's size wasn't varied for this case.", "Products in which the halogen has also taken the site of one of the surface's O weren't sought, so the series leave out the few that turned up. "], "doubts": ["Some of these results are doubtful; see the notes after them."], "reacting_bonds": {"where_the_product's_search_began": "S goes to a bridging O of the same Co atom", "bonds_to_form": ["Cl132–Co55", "S129–O103"], "bonds_to_break": ["S129–Cl132"], "bonds_free_to_break_or_stay": ["O103–Co55"]}, "outcome": "No path for this step was found, so the barrier is unknown. The search ended thus: “The search with the potential found no path.” The product is the lowest that a separate search with the potential found, relaxed by DFT.", "values": [{"quantity": "barrier", "definition": "No path was found.", "eV": null}, {"quantity": "reaction energy", "definition": "The energy of the surface after the step less that of the reactants apart. It's negative where the step releases energy.", "eV": {"r²SCAN+rVV10": -2.2, "HSE06-D3(BJ)": -2.07, "rev-vdW-DF2": -2.29, "RPBE": -1.09}, "agreement": "The slab's 3 methods with dispersion agree on the sign, and span 0.22 eV, or 10% of r²SCAN+rVV10's value. RPBE, without dispersion, has the same sign as r²SCAN+rVV10.", "zero_point_term_to_add_eV": {"r²SCAN+rVV10": 0.06}}], "notes": ["HSE06-D3(BJ)'s values are less sure, since the program warned of the surface before the step and the surface after the step (dispersion reference change).", "D3's coefficients for Co switch near these structures, by a step of about 0.08 eV for each such atom, so HSE06-D3(BJ)'s values, and any that build on them, are less sure."], "states": {"about": "All of these are r²SCAN+rVV10's, unless a key names another method. An atom's number is its place in the cell, and a bonded neighbour is any atom within about 1.3 times the sum of the covalent radii, which at a saddle can be a mere contact. Energies count from the surface before the step, with any arriving gas far away. Stiff vibrations are the harmonic ones above 1300 cm⁻¹, of the atoms around the reacting bonds alone. Atoms' moments are Hirshfeld's. A slab's gap and edges are those of the whole thin slab at its k-points, surface states and underside included, so they aren't the material's own. Where a molecule has no bound empty level, its LUMO is a state of its box. The dipole is the whole cell's, and is positive where its positive end is on top.", "in_order": [{"state": "the surface before the step", "is": "a minimum", "lengths_Å": {"O103–Co55": 2.09}, "bonded_neighbours_Å": {"Co55": "O103 2.09, O106 2.09, O81 2.10, O108 2.12, O105 2.12", "O103": "Co55 2.09, Co50 2.09, Co14 2.10, Co56 2.12, Co52 2.12"}, "bader_charges_e": {"Co55": 1.3, "O103": -1.31}, "moments_muB": {"cell": 0.0, "Co55": 2.58}, "gap_eV": {"r²SCAN+rVV10": 1.05, "HSE06-D3(BJ)": 3.11}, "band_edges_from_the_vacuum_eV": {"r²SCAN+rVV10": {"highest_filled": -4.02, "lowest_empty": -2.97}, "HSE06-D3(BJ)": {"highest_filled": -5.07, "lowest_empty": -1.96}}, "dipole_e_Å": -0.01}, {"state": "the arriving gas", "is": "a molecule of SO₂Cl₂", "lengths_Å": {"S129–Cl132": 2.03}, "stiff_vibrations_per_cm": [1442], "bonded_neighbours_Å": {"S129": "O131 1.42, O130 1.42, Cl133 2.03, Cl132 2.03", "Cl132": "S129 2.03"}, "bader_charges_e": {"S129": 2.97, "Cl132": -0.21}, "homo_lumo_gap_eV": {"r²SCAN+rVV10": 4.77, "HSE06-D3(BJ)": 5.97}}, {"state": "the surface after the step", "is": "a minimum", "energy_eV": -2.2, "lengths_Å": {"Cl132–Co55": 2.45, "S129–O103": 1.5, "S129–Cl132": 4.24, "O103–Co55": 2.24}, "bonded_neighbours_Å": {"Co55": "O108 1.97, O106 2.08, Cl132 2.45", "O103": "S129 1.50, Co56 2.19", "S129": "O130 1.45, O131 1.45, O103 1.50, Cl133 2.01", "Cl132": "Co60 2.38, Co55 2.45"}, "bader_charges_e": {"Co55": 1.27, "O103": -1.41, "S129": 3.5, "Cl132": -0.67, "sum over the atoms from the gas": -0.08}, "moments_muB": {"cell": 0.0, "Co55": 2.54}, "gap_eV": {"r²SCAN+rVV10": 1.04, "HSE06-D3(BJ)": 2.94}, "band_edges_from_the_vacuum_eV": {"r²SCAN+rVV10": {"highest_filled": -4.6, "lowest_empty": -3.56}, "HSE06-D3(BJ)": {"highest_filled": -5.68, "lowest_empty": -2.74}}, "dipole_e_Å": -0.49, "other_bonds_since_the_reactants": "Co50–O130, Co52–O131 and Co60–Cl132 formed, and Co14–O103, Co50–O103 and Co52–O103 parted"}]}, "structures": {"about": "Positions in Å of the reacting groups and the atoms that hold them, with the vacuum along +z. The minima and saddles are r²SCAN+rVV10's. The slab is periodic in its plane, so two bonded atoms may be printed a cell apart.", "the surface before the step": "Co14 1.49 7.47 10.23; Co50 0.00 6.04 12.30; Co52 0.00 9.02 12.30; Co55 2.99 6.04 12.30; Co56 2.99 9.02 12.30; Co60 5.97 6.04 12.30; O81 2.99 5.98 10.21; O103 1.49 7.51 12.33; O105 1.49 4.53 12.33; O106 4.48 7.51 12.33; O108 4.48 4.53 12.33", "the surface after the step": "Co14 1.57 7.48 10.24; Co50 -0.04 5.82 12.35; Co52 -0.07 9.16 12.31; Co55 3.38 5.89 12.67; Co56 3.15 9.09 12.39; Co60 6.03 5.99 12.51; O81 2.95 6.02 10.28; O103 2.02 7.51 13.39; O105 1.53 4.53 12.35; O106 4.46 7.61 12.20; O108 4.50 4.34 12.19; S129 0.96 7.51 14.46; O130 0.22 6.26 14.43; O131 0.18 8.72 14.39; Cl132 4.89 5.94 14.60; Cl133 1.94 7.55 16.20"}, "notes_on_the_results": {"doubts": ["In the surface after the step the slab's own bonds Co14–O103, Co50–O103 and Co52–O103 have also parted, and its energy includes that rebuilding."]}, "run_times": ["search for a molecule's low forms with the learned potential OrbMol-v2 (5 atoms): 14 s on 8 vCPUs (AMD EPYC).", "search for the step's paths with the learned potential PET-MAD and D3(BJ), 2 runs (133 atoms): 4,122 to 9,563 s each on 16 vCPUs (AMD EPYC, Intel Xeon).", "search for the lowest product with the learned potential PET-MAD and D3(BJ) (133 atoms): 478 s on 16 vCPUs (AMD EPYC).", "r²SCAN+rVV10 relaxation, with the learned potential PET-MAD choosing the steps, 2 runs (128 to 133 atoms): 1,418 to 1,475 s each on 16 vCPUs (AMD EPYC).", "r²SCAN+rVV10 single point, with a search for lower electronic states, 2 runs (128 to 133 atoms): 1,810 to 2,016 s each on 16 vCPUs (Intel Xeon).", "r²SCAN+rVV10 relaxation of a molecule in the DFT code, with the learned potential PET-MAD choosing the steps (5 atoms): 28 s on 8 vCPUs (AMD EPYC).", "r²SCAN+rVV10 single point of a molecule in the DFT code, with a search for lower electronic states (5 atoms): 22 s on 8 vCPUs (AMD EPYC).", "rev-vdW-DF2 single point of a molecule in the DFT code, with a search for lower electronic states (5 atoms): 23 s on 8 vCPUs (AMD EPYC).", "RPBE single point of a molecule in the DFT code, with a search for lower electronic states (5 atoms): 12 s on 8 vCPUs (AMD EPYC).", "HSE06-D3(BJ) single point of a molecule in the DFT code, with a search for lower electronic states (5 atoms): 20 s on 8 vCPUs (AMD EPYC).", "rev-vdW-DF2 single point, with a search for lower electronic states, 2 runs (128 to 133 atoms): 409 to 478 s each on 16 vCPUs (Intel Xeon 6975P-C).", "RPBE single point, with a search for lower electronic states, 2 runs (128 to 133 atoms): 1,018 to 1,763 s each on 16 vCPUs (AMD EPYC 9755).", "HSE06-D3(BJ) single point, with a search for lower electronic states, 2 runs (128 to 133 atoms): 86 to 194 s each on one H100.", "r²SCAN+rVV10 force constants by finite differences in the DFT code, 2 runs (128 to 133 atoms): 3,926 to 7,615 s each on 16 vCPUs (AMD EPYC 9755).", "r²SCAN+rVV10 force constants by finite differences in the DFT code (5 atoms): 74 s on 8 vCPUs (AMD EPYC)."]}